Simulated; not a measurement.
{"formula": "Zr4Fe7Si6", "space_group": "Im-3m", "property": "magnetic moments under pressure", "method": {"name": "r²SCAN, from cells of slightly less and more volume with the shape and atoms relaxed, at 0 K", "program": "dft", "known_error": "In our tests of r²SCAN on three strongly magnetic metals, the net moment's fall with pressure was within 12% of the measured one in two of them, but three times too small in YFe₂, and in 29 crystals whose d ln m/d ln V was 1 or more, another meta-GGA found no magnetic order in half, and typically differed by a factor of two in the rest."}, "notes": ["The remaining notes are on the crystal's structure and ground state.", "r²SCAN puts the magnetic metals Cr, Fe and Co too low in energy beside many of their compounds, so one that has been made can seem unstable, most of all where that element is among its competing phases.", "A non-collinear magnetic order, of which none was calculated, may be lower.", "r²SCAN can give a metal moments that are too large, or that the real one lacks, and can choose the wrong order."], "caution": "The crystal's structure or ground state is in some doubt; see the notes after the results.", "values": {"log_moment_slope_with_log_volume": 1.84, "hydrostatic_bulk_modulus_GPa": 140}, "structure": {"cell": {"a": 7.843}, "sites": [["Zr", "8c", 0.25, 0.25, 0.25], ["Fe", "2a", 0, 0, 0], ["Fe", "12d", 0.25, 0, 0.5], ["Si", "12e", 0.3244, 0, 0]], "relaxed_in": "r²SCAN", "starting_structure": "a calculated one from the Alexandria database"}, "ground_state": {"method": "r²SCAN", "program": "dft", "energy_above_hull_meV_per_atom": 80, "magnetic_order": "antiferromagnetic", "kind_of_order_is_decided_in_this_method": false}, "notes_on_the_results": {"notes": ["With 2% less and more volume (steps of 0.02 in ln V), and the shape and atoms relaxed, in the same magnetic order, the pressure changes by +2.93 and −2.68 GPa, which is a bulk modulus of 140 GPa.", "The integral of the spin density's size, which is 0.94 μB per atom, changes by −3.71% when squeezed and by +3.67% when stretched, so d ln m/d ln V is 1.84.", "The remaining notes are on the crystal's structure and ground state.", "The magnetic order is undecided, since the lowest states are too close to rank with confidence.", "In its magnetic order, a distortion strains the crystal by up to 0.5% and shifts atoms by up to 0.02 Å, which is averaged out in the structure that is given."]}, "run_times": {"this_property": ["r²SCAN relaxation in a fixed cell, 6 runs (34 atoms, 200 k-points, spin-polarised): from 87 s (2 steps) to 3.7 min (3 steps) on 16 vCPUs (Intel Xeon), summing to 14 min."]}}